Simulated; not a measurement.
{"formula": "Ca2MgWO6", "space_group": "P2_1/c", "property": "quasiparticle band gap", "method": {"name": "G₀W₀ from r²SCAN, without phonons or spin–orbit coupling, but for the values that name the coupling", "program": "dft", "known_error": "In our tests on 47 oxides of early transition metals, G₀W₀ from r²SCAN was nearly always too wide: by 0.3 eV on average against ten band gaps, and by 1.2 against 37 edges of absorption. With Ti, V or Cr that is probably partly because our basis is incomplete."}, "notes": ["For the gap with spin–orbit coupling, each band edge is moved as the coupling moves it in r²SCAN.", "Excitons absorb light below this gap: by some tens of meV in a covalent semiconductor, by up to several tenths of an eV in an oxide, and by 1 to 4 eV where molecular ions or separate groups, such as NO₂⁻ or VO₄³⁻, hold them.", "The DFT code gives the quasiparticle levels, and our own scripts extrapolate them in plane waves and k-points and interpolate them onto a denser mesh of k-points.", "Coordinates of k are in the reciprocal axes of the conventional cell."], "values": {"band_gap_eV": 5.49, "gap_type": "indirect", "valence_top_at": "near k = (0.39, 0, −0.61)", "conduction_bottom_at": "Γ", "least_direct_gap_eV": 5.61, "least_direct_gap_at": "Γ", "numerical_error_eV": 0.07, "quasiparticle_weight_at_valence_top": 0.76, "quasiparticle_weight_at_conduction_bottom": 0.8, "gap_between_the_same_states_in_r²SCAN_eV": 3.83, "gap_between_the_same_states_with_bare_exchange_eV": 13.9, "band_gap_with_spin_orbit_eV": 5.41, "least_direct_gap_with_spin_orbit_eV": 5.51}, "structure": {"cell": {"a": 5.402, "b": 5.556, "c": 9.396, "beta": 124.95}, "sites": [["Ca", "4e", 0.2362, 0.0509, 0.7478], ["Mg", "2a", 0, 0, 0], ["W", "2d", 0.5, 0, 0.5], ["O", "4e", 0.17, 0.1953, 0.4563], ["O", "4e", 0.2589, 0.7162, 0.4509], ["O", "4e", 0.3483, 0.0276, 0.2595]], "relaxed_in": "r²SCAN", "starting_structure": "a measured one from the Crystallography Open Database"}, "ground_state": {"method": "r²SCAN", "program": "dft", "energy_above_hull_meV_per_atom": 0, "band_gap_eV": 3.83, "band_gap_with_spin_orbit_eV": 3.75, "magnetic_order": "none"}, "notes_on_the_results": {"notes": ["On 32 k-points, with the screening and the empty bands cut off at 100 eV, G₀W₀'s gap is an unconverged 5.32 eV. Extrapolating the mesh, from 16 and 32 points, changes that by +0.01 eV. Extrapolating the basis, by runs with harder PAW files and cutoffs of up to 260 eV on a coarser mesh, and by a remainder that is fitted to higher cutoffs in small cells, changes it by +0.16 eV. An edge lies between the mesh's points, where the correction is interpolated. The numerical error is about ±0.07 eV, mostly from the basis."]}, "run_times": {"this_property": ["G₀W₀@r²SCAN quasiparticle energies with their ground state, 4 runs (20 atoms): from 13 s (2 k-points, 605 bands, 100 eV screening cutoff) to 50 s (16 k-points, 605 bands, 100 eV screening cutoff) on 4 vCPUs (AMD EPYC), summing to 2.2 min.", "G₀W₀@r²SCAN quasiparticle energies with their ground state, 2 runs (20 atoms): 29 s (2 k-points, 2,294 bands, 260 eV screening cutoff) and 44 s (32 k-points, 605 bands, 100 eV screening cutoff) on 16 vCPUs (AMD EPYC).", "r²SCAN single point with band energies, 2 runs (20 atoms, 36 k-points): 7 s (bands at 10 k-points) and 11 s (bands at 1 k-point) on 4 vCPUs (AMD EPYC).", "r²SCAN+SOC single point with band energies (20 atoms, 36 k-points, with a search for the band edges over many further k-points): 18 s on 16 vCPUs (AMD EPYC).", "Together these used 34 vCPU-minutes."]}}